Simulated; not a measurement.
{"formula": "GaP", "space_group": "F-43m", "property": "a dopant's or impurity's charge states, levels and formation energy", "of": {"defect": "Cr on Ga's site"}, "series": ["Guests on Ga's site in GaP (F-43m)", "Cr on Ga's site in different crystals"], "results": {"r²SCAN": {"method": {"name": "r²SCAN supercell at one k-point, searched from several starting structures in PBEsol, corrected for its size, and set against HSE06's band edges, with the energies of the states that are stable or nearly so from a larger supercell of 128 atoms", "program": "VASP 6.6.1 for the supercells and the alignment of the band edges, and our DFT code for the host's permittivities, gap in HSE06 and competing phases, with our own scripts for the search, the relaxations and the size correction", "known_error": "As it's run here, against 45 measured levels of 3d metals on a site (19 in Si or Ge), this method was 0.21 eV off on average, or 17% of the gap (101% at worst), and mostly too high, where guessing mid-gap is 24% off. Any that it didn't find in the gap (8) count as at its edge. That missed our pass mark, since it often mistook the change from one guest to another. As it's run here, 30 levels of 3d metals were 0.19 eV from measured ones on average, or 22% of their mean depth, and mostly too high. Any that it didn't find in the gap (1) count as at its edge. The tests of the method as it's run here weren't blind: the calculation, and our rules for which values count, were refined after results on those cases had been seen, though nothing was fitted to them. With earlier builds and no larger supercell, a blind test passed our mark on 28 levels of Ti to Cu, nearly all in tetrahedral semiconductors, whose depths were 0.18 eV from measured ones on average (21% of the mean depth), though both in gaps of over 3.5 eV were 0.8 eV too high. Formation energies were checked only for 8 interstitial 3d metals in Si, and were 0.43 eV (16%) from measured ones on average, and mostly too low.", "formation_energies": "They are VASP's, all lowered by 0.01 eV, which is our DFT code's difference from it on single points at a charge of 0, each with its own elements. That is because VASP's PAW files here are lighter."}, "values": {"host_band_gap_in_HSE06_eV": 2.26, "stable_charges": [1, 0, -1, -2], "transition_levels": [{"charges": "+1/0", "above_valence_band_eV": 0.48, "below_conduction_band_eV": 1.78}, {"charges": "0/-1", "above_valence_band_eV": 1.21, "below_conduction_band_eV": 1.05}, {"charges": "-1/-2", "above_valence_band_eV": 1.98, "below_conduction_band_eV": 0.28}], "formation_energy_with_fermi_level_at_valence_band_top_eV": {"+1": 1.02, "0": 1.5, "-1": 2.71, "-2": 4.69}, "formation_energy_with_fermi_level_in_mid_gap_eV": 1.5, "growth_for_these_energies": {"favours_the_defect": "most", "chemical_potentials_from_elements_at_0_K_eV": {"Cr": -0.19, "Ga": -0.08}, "in_equilibrium_with": ["solid CrP from the Materials Project"]}, "unpaired_electrons": {"+1": 2, "0": 3, "-1": 4, "-2": 5}}, "bader_charges": {"method": "Bader's partition of r²SCAN's density in our DFT code, on VASP's structures and spins, in units of e. They are usually much smaller than formal charges.", "by_the_cell's_charge": {"+1": {"guest": 1.13, "atom_that_it_replaces": 0.92, "nearest_neighbours": [{"element": "P", "count": 4, "mean_charge": -0.91, "in_the_perfect_crystal": -0.92}]}, "0": {"guest": 1.1, "atom_that_it_replaces": 0.92, "nearest_neighbours": [{"element": "P", "count": 4, "mean_charge": -0.97, "in_the_perfect_crystal": -0.92}]}, "−1": {"guest": 1.0, "atom_that_it_replaces": 0.92, "nearest_neighbours": [{"element": "P", "count": 4, "mean_charge": -1.01, "in_the_perfect_crystal": -0.92}]}, "−2": {"guest": 0.84, "atom_that_it_replaces": 0.92, "nearest_neighbours": [{"element": "P", "count": 4, "mean_charge": -1.03, "in_the_perfect_crystal": -0.92}]}}}, "second_code": {"method": "Our DFT code repeated the stable states in r²SCAN as single points on VASP's structures and spins, with its own PAW files and its own energies of the elements. It then searched each for a lower electronic state, with the spin free and the atoms held. The structures, the band edges, any change in a larger supercell and any hydrogen-like estimate are taken from the first calculation, so those aren't checked.", "levels_above_valence_band": {"(+1/0)": {"VASP_eV": 0.48, "dft_eV": 0.49, "difference_as_percent_of_the_gap": 0.6}, "(0/−1)": {"VASP_eV": 1.21, "dft_eV": 1.22, "difference_as_percent_of_the_gap": 0.4}, "(−1/−2)": {"VASP_eV": 1.98, "dft_eV": 1.98, "difference_as_percent_of_the_gap": 0.1}}, "formation_energy_from_the_elements_in_mid_gap": {"VASP_eV": 1.41, "dft_eV": 1.4, "difference_as_percent": -0.6}, "search_by_charge": {"+1": "It found no state more than 0.05 eV lower.", "0": "It found no state more than 0.05 eV lower.", "−1": "It found no state more than 0.05 eV lower.", "−2": "It found no state more than 0.05 eV lower."}}}, "HSE06": {"method": {"name": "HSE06 supercell at one k-point, with the atoms relaxed from where r²SCAN left them after a search in PBEsol, and corrected for its size, with r²SCAN's changes of energy in a larger supercell of 128 atoms", "program": "Our DFT code, after the semilocal runs in VASP 6.6.1, with our own scripts for the search, the relaxations and the size correction", "known_error": "As it's run here, against 45 measured levels of 3d metals on a site (19 in Si or Ge), this method was 0.18 eV off on average, or 16% of the gap (101% at worst), where guessing mid-gap is 24% off. Any that it didn't find in the gap (7) count as at its edge. That missed our pass mark, since it often mistook the change from one guest to another. As it's run here, 30 levels of 3d metals were 0.18 eV from measured ones on average, or 21% of their mean depth. Any that it didn't find in the gap (5) count as at its edge. The tests of the method as it's run here weren't blind: the calculation, and our rules for which values count, were refined after results on those cases had been seen, though nothing was fitted to them."}, "values": {"host_band_gap_eV": 2.26, "stable_charges": [1, 0, -1, -2], "transition_levels": [{"charges": "+1/0", "above_valence_band_eV": 0.22, "below_conduction_band_eV": 2.04}, {"charges": "0/-1", "above_valence_band_eV": 1.0, "below_conduction_band_eV": 1.26}, {"charges": "-1/-2", "above_valence_band_eV": 2.02, "below_conduction_band_eV": 0.24}], "capture_of_a_carrier": {"charge_before": 0, "captures": "electron", "zero_phonon_line_eV": 1.26, "relaxation_energy_eV": 0.18, "mean_phonon_energy_meV": 32, "huang_rhys_factor": 5.8, "classical_barrier_to_nonradiative_capture_eV": 1.56, "emission_peak_if_radiative_eV": 1.08, "emission_width_at_300_K_eV": 0.24}}}, "DD-RSH-CAM": {"method": {"name": "DD-RSH-CAM supercell at one k-point, with the atoms relaxed from where r²SCAN left them after a search in PBEsol, and corrected for its size, with r²SCAN's changes of energy in a larger supercell of 128 atoms", "program": "Our DFT code, after the semilocal runs in VASP 6.6.1, with our own scripts for the search, the relaxations and the size correction", "known_error": "As it's run here, against 42 measured levels of 3d metals on a site (19 in Si or Ge), this method was 0.23 eV off on average, or 19% of the gap (89% at worst), where guessing mid-gap is 24% off. Any that it didn't find in the gap (7) count as at its edge. That missed our pass mark, since it often mistook the change from one guest to another. It gave no value for 3 more. As it's run here, 27 levels of 3d metals were 0.44 eV from measured ones on average, or 51% of their mean depth. We count that as a miss. Any that it didn't find in the gap (7) count as at its edge. It gave no value for 3 more, which may be the harder ones. The tests of the method as it's run here weren't blind: the calculation, and our rules for which values count, were refined after results on those cases had been seen, though nothing was fitted to them."}, "values": {"host_band_gap_eV": 2.31, "stable_charges": [1, 0, -1, -2], "transition_levels": [{"charges": "+1/0", "above_valence_band_eV": 0.11, "below_conduction_band_eV": 2.2}, {"charges": "0/-1", "above_valence_band_eV": 0.88, "below_conduction_band_eV": 1.43}, {"charges": "-1/-2", "above_valence_band_eV": 2.29, "below_conduction_band_eV": 0.02}], "capture_of_a_carrier": {"charge_before": 0, "captures": "electron", "zero_phonon_line_eV": 1.43, "relaxation_energy_eV": 0.2, "mean_phonon_energy_meV": 33, "huang_rhys_factor": 6.0, "classical_barrier_to_nonradiative_capture_eV": 1.93, "emission_peak_if_radiative_eV": 1.24, "emission_width_at_300_K_eV": 0.25}}}}, "formation_energy_from_the_elements_in_mid_gap": {"about": "The guest comes from its element at 0 K, and any atom that it replaces returns to its own, so no compound limits their chemical potentials. The Fermi level is in the middle of HSE06's gap, and each method has its own lowest charge there. The elements have r²SCAN's structures and magnetic orders in each method, but for weak moments and moves worth under 0.05 eV, and any change that r²SCAN found in a larger supercell is added in each. Unless it's noted otherwise, the r²SCAN and rev-vdW-DF2 values are VASP's, shifted by our DFT code's difference from it on single points in r²SCAN. The HSE06 value comes from the same code and supercells as its levels, with no dispersion forces. The rev-vdW-DF2 value comes from single points in VASP on r²SCAN's structures and spins, at each charge within 0.5 eV of the lowest in r²SCAN. HSE06's and rev-vdW-DF2's formation energies haven't been checked against measurements. The charge in mid-gap is 0 in r²SCAN, −1 in HSE06, 0 in rev-vdW-DF2. HSE06's value rests on elemental Cr, and a hybrid is poorly suited to a magnetic metal.", "r²SCAN": {"program": "VASP, shifted towards our DFT code", "charge": 0, "energy_eV": 1.4}, "HSE06": {"program": "our DFT code", "charge": -1, "energy_eV": 1.3, "by_charge_with_fermi_level_at_valence_band_top_eV": {"+1": 1.22, "0": 1.43, "−1": 2.43, "−2": 4.45}}, "rev-vdW-DF2": {"program": "VASP, shifted towards our DFT code", "charge": 0, "energy_eV": 1.6}, "agreement": {"on_the_sign": "they agree", "spread_eV": 0.3, "spread_as_percent_of_the_mean_size": 21}}, "explaining_quantities": {"about": "These are for the first supercell, and the charges that came out stable, except those whose energy is only an estimate. Each functional relaxes from the last one's structure, and stops once it's predicted to gain under 8 meV more (16 in r²SCAN, after its first step), so distances may be a few hundredths of an Å off its own minimum, or still the last one's. One k-point can split bonds that should be equal, by as much as 6% for a soft centre in a narrow gap, and so a splitting of that size doesn't show a real distortion. A guest's move off its site may be false too. Orbitals are Kohn–Sham ones at the supercell's one k-point, which misses the band edges, and count from that functional's own valence-band top with no correction for the cell's charge, so they aren't transition levels. The nearest atoms needn't all be bonded.", "host_band_edges_on_r²SCAN's_structure_with_the_mean_potentials_aligned": {"r²SCAN": {"valence_band_top_eV": 0.0, "conduction_band_bottom_eV": 1.85}, "HSE06": {"valence_band_top_eV": -0.25, "conduction_band_bottom_eV": 2.01}}, "host_static_permittivity_in_r²SCAN_principal_values": [11.4, 11.4, 11.4], "r²SCAN": {"moments_and_shares": "within VASP's atomic spheres", "nearest_atoms_of_the_replaced_atom_Å": {"P": [2.36, 2.36, 2.36, 2.36]}, "by_charge": {"+1": {"nearest_atoms_Å": {"P": [2.33, 2.33, 2.33, 2.33]}, "guest_off_its_site_Å": 0.08, "largest_move_of_a_host_atom_Å": 0.08, "the_cell's_moment_μB": 2, "moment_on_the_guest_μB": 2.33, "highest_filled_orbital": {"eV": -0.23, "percent_on_the_guest": 4}, "lowest_empty_orbital": {"eV": 0.46, "percent_on_the_guest": 60}}, "0": {"nearest_atoms_Å": {"P": [2.35, 2.36, 2.36, 2.36]}, "guest_off_its_site_Å": 0.06, "largest_move_of_a_host_atom_Å": 0.08, "the_cell's_moment_μB": 3, "moment_on_the_guest_μB": 2.75, "highest_filled_orbital": {"eV": 0.16, "percent_on_the_guest": 55}, "lowest_empty_orbital": {"eV": 0.9, "percent_on_the_guest": 60}}, "-1": {"nearest_atoms_Å": {"P": [2.36, 2.36, 2.38, 2.38]}, "guest_off_its_site_Å": 0.01, "largest_move_of_a_host_atom_Å": 0.05, "the_cell's_moment_μB": 4, "moment_on_the_guest_μB": 3.11, "highest_filled_orbital": {"eV": 0.88, "percent_on_the_guest": 64}, "lowest_empty_orbital": {"eV": 1.44, "percent_on_the_guest": 63}}, "-2": {"nearest_atoms_Å": {"P": [2.36, 2.36, 2.37, 2.37]}, "guest_off_its_site_Å": 0.04, "largest_move_of_a_host_atom_Å": 0.05, "the_cell's_moment_μB": 5, "moment_on_the_guest_μB": 3.36, "highest_filled_orbital": {"eV": 1.49, "percent_on_the_guest": 65}, "lowest_empty_orbital": {"eV": 2.28, "percent_on_the_guest": 3}}}}, "HSE06": {"moments_and_shares": "Hirshfeld's and Voronoi's, in our DFT code", "nearest_atoms_of_the_replaced_atom_Å": {"P": [2.36, 2.36, 2.36, 2.36]}, "by_charge": {"+1": {"nearest_atoms_Å": {"P": [2.33, 2.33, 2.34, 2.34]}, "guest_off_its_site_Å": 0.09, "largest_move_of_a_host_atom_Å": 0.09, "the_cell's_moment_μB": 2, "moment_on_the_guest_μB": 2.76, "highest_filled_orbital": {"eV": -0.28, "percent_on_the_guest": 2}, "lowest_empty_orbital": {"eV": 0.86, "percent_on_the_guest": 42}}, "0": {"nearest_atoms_Å": {"P": [2.35, 2.36, 2.36, 2.37]}, "guest_off_its_site_Å": 0.06, "largest_move_of_a_host_atom_Å": 0.09, "the_cell's_moment_μB": 3, "moment_on_the_guest_μB": 3.12, "highest_filled_orbital": {"eV": -0.24, "percent_on_the_guest": 27}, "lowest_empty_orbital": {"eV": 1.39, "percent_on_the_guest": 46}}, "-1": {"nearest_atoms_Å": {"P": [2.37, 2.37, 2.4, 2.4]}, "guest_off_its_site_Å": 0.01, "largest_move_of_a_host_atom_Å": 0.05, "the_cell's_moment_μB": 4, "moment_on_the_guest_μB": 3.54, "highest_filled_orbital": {"eV": 0.44, "percent_on_the_guest": 38}, "lowest_empty_orbital": {"eV": 2.13, "percent_on_the_guest": 51}}, "-2": {"nearest_atoms_Å": {"P": [2.37, 2.37, 2.38, 2.38]}, "guest_off_its_site_Å": 0.04, "largest_move_of_a_host_atom_Å": 0.07, "the_cell's_moment_μB": 5, "moment_on_the_guest_μB": 3.96, "highest_filled_orbital": {"eV": 1.27, "percent_on_the_guest": 46}, "lowest_empty_orbital": {"eV": 2.72, "percent_on_the_guest": 1}}}}, "DD-RSH-CAM": {"moments_and_shares": "Hirshfeld's and Voronoi's, in our DFT code", "nearest_atoms_of_the_replaced_atom_Å": {"P": [2.36, 2.36, 2.36, 2.36]}, "by_charge": {"+1": {"nearest_atoms_Å": {"P": [2.36, 2.36, 2.37, 2.37]}, "guest_off_its_site_Å": 0.12, "largest_move_of_a_host_atom_Å": 0.09, "the_cell's_moment_μB": 2, "moment_on_the_guest_μB": 3.15, "highest_filled_orbital": {"eV": -0.25, "percent_on_the_guest": 1}, "lowest_empty_orbital": {"eV": 0.87, "percent_on_the_guest": 19}}, "0": {"nearest_atoms_Å": {"P": [2.37, 2.38, 2.38, 2.38]}, "guest_off_its_site_Å": 0.07, "largest_move_of_a_host_atom_Å": 0.1, "the_cell's_moment_μB": 3, "moment_on_the_guest_μB": 3.29, "highest_filled_orbital": {"eV": -0.22, "percent_on_the_guest": 2}, "lowest_empty_orbital": {"eV": 1.55, "percent_on_the_guest": 41}}, "-1": {"nearest_atoms_Å": {"P": [2.39, 2.39, 2.42, 2.43]}, "guest_off_its_site_Å": 0.01, "largest_move_of_a_host_atom_Å": 0.07, "the_cell's_moment_μB": 4, "moment_on_the_guest_μB": 3.65, "highest_filled_orbital": {"eV": 0.19, "percent_on_the_guest": 25}, "lowest_empty_orbital": {"eV": 2.64, "percent_on_the_guest": 40}}, "-2": {"nearest_atoms_Å": {"P": [2.38, 2.38, 2.39, 2.39]}, "guest_off_its_site_Å": 0.04, "largest_move_of_a_host_atom_Å": 0.06, "the_cell's_moment_μB": 5, "moment_on_the_guest_μB": 4.11, "highest_filled_orbital": {"eV": 1.15, "percent_on_the_guest": 41}, "lowest_empty_orbital": {"eV": 2.79, "percent_on_the_guest": 1}}}}}, "structure": {"host": {"relaxed_in": "r²SCAN", "relaxed_by": "our DFT code", "cell": {"a": 5.452}, "sites": [["Ga", "4a", 0, 0, 0], ["P", "4c", 0.25, 0.25, 0.25]], "starting_structure": "a measured one from the Crystallography Open Database"}, "defect_in_r²SCAN": {"supercell_vectors_Å": [[-8.178, 0.0, 8.178], [0.0, 8.178, 8.178], [-8.178, 8.178, 0.0]], "the_16_nearest_atoms_from_the_guest_by_charge_Å": {"+1": [["P", -1.38, -1.28, 1.36], ["P", 1.37, -1.28, -1.38], ["P", 1.31, 1.41, 1.31], ["P", -1.32, 1.4, -1.32], ["Ga", 0.02, -2.66, 2.74], ["Ga", 2.74, -2.67, 0.02], ["Ga", -0.03, -2.66, -2.75], ["Ga", -2.75, -2.66, -0.04], ["Ga", 2.73, 0.06, 2.72], ["Ga", -2.73, 0.06, -2.74], ["Ga", -2.75, 0.11, 2.74], ["Ga", 2.74, 0.11, -2.76], ["Ga", -0.03, 2.81, 2.72], ["Ga", 2.72, 2.81, -0.04], ["Ga", -2.73, 2.8, 0.02], ["Ga", 0.02, 2.8, -2.73]], "0": [["P", 1.41, 1.24, 1.41], ["P", -1.4, 1.27, -1.41], ["P", -1.33, -1.4, 1.35], ["P", 1.35, -1.4, -1.33], ["Ga", 2.73, 2.65, 0.01], ["Ga", 0.01, 2.66, 2.73], ["Ga", -2.73, 2.66, -0.01], ["Ga", -0.01, 2.66, -2.73], ["Ga", -2.72, -0.04, 2.73], ["Ga", 2.73, -0.04, -2.72], ["Ga", -2.72, -2.77, -0.01], ["Ga", 0.0, -2.77, -2.72], ["Ga", 2.73, -2.78, 0.01], ["Ga", 0.01, -2.78, 2.73], ["Ga", -2.76, -0.07, -2.76], ["Ga", 2.77, -0.07, 2.76]], "-1": [["P", 1.33, -1.4, -1.35], ["P", -1.35, -1.4, 1.33], ["P", 1.36, 1.39, 1.37], ["P", -1.37, 1.38, -1.38], ["Ga", -2.7, -0.01, 2.69], ["Ga", 2.69, -0.01, -2.71], ["Ga", 2.7, 0.04, 2.71], ["Ga", -2.72, 0.04, -2.72], ["Ga", 2.72, -2.73, -0.02], ["Ga", -0.02, -2.73, 2.72], ["Ga", 2.71, 2.74, 0.02], ["Ga", -2.72, 2.74, -0.04], ["Ga", 0.01, 2.74, 2.71], ["Ga", -2.73, -2.73, 0.0], ["Ga", 0.0, -2.73, -2.73], ["Ga", -0.03, 2.74, -2.72]], "-2": [["P", -1.39, -1.34, 1.37], ["P", 1.37, -1.33, -1.39], ["P", 1.35, 1.4, 1.35], ["P", -1.36, 1.39, -1.36], ["Ga", -0.05, -2.67, 2.7], ["Ga", 2.71, -2.67, -0.05], ["Ga", -2.72, -2.68, 0.03], ["Ga", 0.04, -2.67, -2.72], ["Ga", 2.7, 0.08, 2.7], ["Ga", -2.71, 0.08, -2.71], ["Ga", -2.72, 0.0, 2.71], ["Ga", 2.71, 0.0, -2.72], ["Ga", 0.03, 2.74, 2.7], ["Ga", 2.7, 2.74, 0.03], ["Ga", -2.71, 2.74, -0.05], ["Ga", -0.05, 2.74, -2.71]]}}}, "notes": {"on all the methods": ["Charges from +3 to −3 were calculated, in a supercell of 54 atoms whose images lie 11.6 Å apart. There, at one mean-value k-point, away from Γ, VASP relaxed 52 defect structures with PBEsol, and then, with r²SCAN, the best at each charge that the defect held. A relaxation stops, often at its first step in the second functional, once it is predicted to gain under 4 meV more in the first or 8 meV in the second (16 after its first step), and that gain is counted. One that runs out of steps may have up to 50 meV left. The size correction (after Kumagai and Oba) uses a static permittivity of 11.4. Of the structures in PBEsol, 16 began from random distortions, at charges of +1, 0, −1 and −2. Where PBEsol left other forms near the best there, the lowest few were relaxed in r²SCAN too. That stage found no clearly lower state that is counted.", "Only the nearest neighbours are listed, so longer bonds may be left out.", "Every value leaves out spin–orbit coupling, which in r²SCAN narrows the host's gap by 0.03 eV (1%).", "The host was relaxed with its symmetry kept. On a coarser k-mesh that both codes took, VASP's gap with the supercell's PAW files differs from our DFT code's in HSE06 by +0.000 eV (+0.0%), and in DD-RSH-CAM by +0.011 eV (+0.5%).", "DD-RSH-CAM's share of exact exchange comes from the electronic permittivity in r²SCAN, and wasn't made self-consistent. Fitted to the screening in the random-phase approximation on r²SCAN's bands, its inverse range is 1.25 Å⁻¹.", "The search can still miss a lower structure. In 91 settled defects of a random sample, twelve further random starting structures at each charge that they held lowered the least energy at some Fermi level by over 0.1 eV in 11, in r²SCAN's first supercell. The median of those falls was 0.4 eV (17% of the gap), and the largest 1.9 eV. Counting unstable charges too, 27 of 424 states fell by over 0.1 eV. This record's values include no such further random structures.", "To scale any error here, 0.1 eV is 4.4% of this crystal's gap in HSE06. The tests and other runs of ours that the methods' notes cite mostly used earlier builds of the programs."], "on r²SCAN": ["Aligned by the mean electrostatic potential, HSE06's valence-band top lies 0.25 eV below r²SCAN's, and its conduction-band bottom 0.16 eV above r²SCAN's, whose gap is 1.85 eV with the supercell's settings. Unless it is said below, a deep level stays put while those edges move, so its depth changes by that edge's shift.", "With r²SCAN, VASP also relaxed the states that are stable or nearly so in a larger supercell, of 128 atoms whose images lie 15.4 Å apart, and corrected them likewise. That changed their energies by 0.00 eV at +1, +0.09 eV at 0, +0.07 eV at −1 and −0.03 eV at −2. The results include those changes, while the structures and the relaxation that follows a capture are the first cell's. Any other charge takes the change of the nearest one that was repeated. Counting from the valence-band top, the first cell alone gave (+1/0) at 0.39 eV; (0/−1) at 1.22 eV; (−1/−2) at 2.08 eV. A still larger cell might move (−1/−2) by up to as much again, either way.", "At a charge of +1, with two unpaired electrons and 81% of the atoms' spin on one Cr, it has 4 P at 2.33 Å, where Ga had 4 P at 2.36 Å. At a charge of 0, with three unpaired electrons and 85% of the atoms' spin on one Cr, it has 4 P at 2.35 Å, where Ga had 4 P at 2.36 Å. At a charge of −1, with four unpaired electrons and 87% of the atoms' spin on one Cr, it has 4 P at 2.36 to 2.38 Å, where Ga had 4 P at 2.36 Å. At a charge of −2, with five unpaired electrons and 86% of the atoms' spin on one Cr, it has 4 P at 2.37 Å, where Ga had 4 P at 2.36 Å.", "Of that relaxation, 0.03 eV is the correction for the cell's size, mostly for the ions' polarisation beyond it. The motion and its forces are only those within the cell. By the forces that set off that motion, the phonons' mean energy is 30 meV, and so the Huang–Rhys factor is 4.7. That makes the band 0.15 eV wide at half its height in the cold, and 0.21 eV at 300 K. The two states' parabolas cross 2.0 eV up, which is the classical barrier to capture without light. Any error in HSE06's gap passes into these energies. Stiff modes rule the phonons' mean energy, so the Huang–Rhys factor is a lower bound. This isn't the light of a transition within Cr's own d or f shells, which wasn't calculated. In our tests of an earlier version of this method in GaN, emission peaks were 0.15 to 0.9 eV too low, or 4 to 26% of its gap.", "Where Cr has a partly filled d or f shell, its levels are less sure, since r²SCAN misplaces such a shell. That near the conduction-band bottom, and at so high a charge, (−1/−2) may not lie in the gap at all, given the error of the correction for the cell's size.", "With the Fermi level at the valence-band top, the formation energy is 8.54 eV at a charge of −3. By these runs that charge is never stable, and in a larger cell the defect may not keep it.", "No formation energy is given at a charge of +3, where the spin that lay lowest in PBEsol had some of its charge in a band, so that the one that was kept may be an excited state.", "The chemical potentials rest on energies at 0 K in r²SCAN, by our DFT code, of the elements, the host and any competing phases, each relaxed within its symmetry and searched for lower magnetic states in small cells. Those phases were picked from lists of known and predicted crystals by earlier calculations and learned potentials' estimates, so one may have been missed. Unmeasured cells that seem to be only the host with a little of the guest weren't counted.", "The formation energy depends only on the difference between the two chemical potentials, and other pairs may give the same."], "on HSE06": ["Our DFT code then relaxed the perfect cell and seven of the defect's structures in HSE06, on the same lattice. The perfect cell's atoms hardly moved. The valence-band top is the perfect cell's highest level, moved by HSE06's step from its k-point to the true top, and the gap of 2.3 eV is HSE06's by our DFT code.", "At each structure's end our DFT code searched for a lower electronic state, with the net spin free. The atoms were held in that search, so it can miss a state that is lower only once they have moved. For the states that count it found none more than 0.03 eV lower.", "With r²SCAN, VASP also relaxed the states that are stable or nearly so in a larger supercell, of 128 atoms whose images lie 15.4 Å apart, and corrected them likewise. That changed their energies by 0.00 eV at +1, +0.09 eV at 0, +0.07 eV at −1 and −0.03 eV at −2. HSE06 wasn't run in that cell, and its energies at those charges are given the same changes. A still larger cell might move a level by up to as much again, either way. Any other charge takes the change of the nearest one that was repeated.", "As the Fermi level rises through the gap, the defect's charge goes from +1 to 0, then −1, then −2. (+1/0) lies 0.22 eV above the valence-band top and 2.04 eV below the conduction-band bottom. (0/−1) lies 1.00 eV above the valence-band top and 1.26 eV below the conduction-band bottom. (−1/−2) lies 2.02 eV above the valence-band top and 0.24 eV below the conduction-band bottom.", "At a charge of +1, with two unpaired electrons and 78% of the atoms' spin on one Cr, it has 4 P at 2.34 Å, where Ga had 4 P at 2.36 Å. At a charge of 0, with three unpaired electrons and 90% of the atoms' spin on one Cr, it has 4 P at 2.36 Å, where Ga had 4 P at 2.36 Å. At a charge of −1, with four unpaired electrons and 88% of the atoms' spin on one Cr, it has 4 P at 2.37 to 2.40 Å, where Ga had 4 P at 2.36 Å. At a charge of −2, with five unpaired electrons and 79% of the atoms' spin on one Cr, it has 4 P at 2.37 Å, where Ga had 4 P at 2.36 Å.", "In HSE06 some of the charge is in a band at a charge of +3 and −3, so those are left out.", "The defect's own relaxation in HSE06 gained 0.01 eV at +1, 0.01 eV at 0, 0.01 eV at −1 and 0.01 eV at −2.", "At a charge of 0 the defect can capture an electron from the conduction-band bottom, which frees 1.26 eV. The atoms then move, by 2.0 amu^½ Å in mass-weighted distance, and give 0.18 eV to phonons, so the emission peaks at 1.08 eV. Of that relaxation, 0.04 eV is the correction for the cell's size, mostly for the ions' polarisation beyond it. The motion and its forces are only those within the cell. By the forces that set off that motion, the phonons' mean energy is 32 meV, and so the Huang–Rhys factor is 5.8. That makes the band 0.18 eV wide at half its height in the cold, and 0.24 eV at 300 K. The two states' parabolas cross 1.6 eV up, which is the classical barrier to capture without light. Any error in HSE06's gap passes into these energies. Stiff modes rule the phonons' mean energy, so the Huang–Rhys factor is a lower bound. This isn't the light of a transition within Cr's own d or f shells, which wasn't calculated. This hybrid's light, as it's calculated here, wasn't checked against measurement.", "Where Cr has a partly filled d or f shell, its levels are less sure, since its starting structures and spins come from semilocal functionals, and a hybrid too can misplace such a shell. That near the conduction-band bottom, and at so high a charge, (−1/−2) may not lie in the gap at all, given the error of the correction for the cell's size."], "on DD-RSH-CAM": ["Our DFT code then relaxed the perfect cell and seven of the defect's structures in DD-RSH-CAM, on the same lattice. The perfect cell's atoms hardly moved. The valence-band top is the perfect cell's highest level, moved by DD-RSH-CAM's step from its k-point to the true top, and the gap of 2.3 eV is DD-RSH-CAM's by our DFT code. DD-RSH-CAM's share of exact exchange falls from 100% at short range to 11% at long range, which is the inverse of the crystal's electronic permittivity, and is half way between at 0.4 Å.", "At each structure's end our DFT code searched for a lower electronic state, with the net spin free. The atoms were held in that search, so it can miss a state that is lower only once they have moved. For the states that count it found none more than 0.03 eV lower.", "With r²SCAN, VASP also relaxed the states that are stable or nearly so in a larger supercell, of 128 atoms whose images lie 15.4 Å apart, and corrected them likewise. That changed their energies by 0.00 eV at +1, +0.09 eV at 0, +0.07 eV at −1 and −0.03 eV at −2. DD-RSH-CAM wasn't run in that cell, and its energies at those charges are given the same changes. A still larger cell might move a level by up to as much again, either way. Any other charge takes the change of the nearest one that was repeated.", "As the Fermi level rises through the gap, the defect's charge goes from +1 to 0, then −1, then −2. (+1/0) lies 0.11 eV above the valence-band top and 2.20 eV below the conduction-band bottom. (0/−1) lies 0.88 eV above the valence-band top and 1.43 eV below the conduction-band bottom. (−1/−2) lies 2.29 eV above the valence-band top and 0.02 eV below the conduction-band bottom.", "That puts (+1/0) 1.78 eV, (0/−1) 1.05 eV and (−1/−2) 0.28 eV below HSE06's conduction-band bottom.", "At a charge of +1, with two unpaired electrons and 73% of the atoms' spin on one Cr, it has 4 P at 2.37 Å, where Ga had 4 P at 2.36 Å. At a charge of 0, with three unpaired electrons and 88% of the atoms' spin on one Cr, it has 4 P at 2.38 Å, where Ga had 4 P at 2.36 Å. At a charge of −1, with four unpaired electrons and 91% of the atoms' spin on one Cr, it has 4 P at 2.39 to 2.43 Å, where Ga had 4 P at 2.36 Å. At a charge of −2, with five unpaired electrons and 82% of the atoms' spin on one Cr, it has 4 P at 2.38 Å, where Ga had 4 P at 2.36 Å.", "In DD-RSH-CAM some of the charge is in a band at a charge of +3 and −3, so those are left out.", "The defect's own relaxation in DD-RSH-CAM gained 0.06 eV at +1, 0.02 eV at 0, 0.04 eV at −1 and 0.01 eV at −2.", "At a charge of 0 the defect can capture an electron from the conduction-band bottom, which frees 1.43 eV. The atoms then move, by 2.1 amu^½ Å in mass-weighted distance, and give 0.20 eV to phonons, so the emission peaks at 1.24 eV. Of that relaxation, 0.04 eV is the correction for the cell's size, mostly for the ions' polarisation beyond it. The motion and its forces are only those within the cell. By the forces that set off that motion, the phonons' mean energy is 33 meV, and so the Huang–Rhys factor is 6.0. That makes the band 0.19 eV wide at half its height in the cold, and 0.25 eV at 300 K. The two states' parabolas cross 1.9 eV up, which is the classical barrier to capture without light. Any error in DD-RSH-CAM's gap passes into these energies. Stiff modes rule the phonons' mean energy, so the Huang–Rhys factor is a lower bound. This isn't the light of a transition within Cr's own d or f shells, which wasn't calculated. This hybrid's light, as it's calculated here, wasn't checked against measurement.", "Where Cr has a partly filled d or f shell, its levels are less sure, since its starting structures and spins come from semilocal functionals, and a hybrid too can misplace such a shell. That near the conduction-band bottom, and at so high a charge, (−1/−2) may not lie in the gap at all, given the error of the correction for the cell's size.", "The level (+1/0) lies so near the valence-band top that the charge +1 may not be stable."]}, "run_times": ["HSE06 single point, with a search for lower states, in our DFT code (54 atoms): 11 s on one H100.", "HSE06 relaxation, with a search for lower states, in our DFT code (54 atoms): 16 s on one H100.", "HSE06 band edges of the host in our DFT code (2 atoms): 7 s on 16 vCPUs (AMD EPYC).", "HSE06 relaxation, with a search for lower states, in our DFT code, 7 runs (54 atoms): 299 to 843 s each on 8 vCPUs (AMD EPYC, Intel Xeon).", "DD-RSH-CAM single point, with a search for lower states, in our DFT code (54 atoms): 19 s on one H200.", "DD-RSH-CAM relaxation, with a search for lower states, in our DFT code (54 atoms): 13 s on one H100.", "DD-RSH-CAM band edges of the host in our DFT code (2 atoms): 9 s on 16 vCPUs (AMD EPYC).", "DD-RSH-CAM relaxation, with a search for lower states, in our DFT code, 7 runs (54 atoms): 502 to 4,142 s each on 8 vCPUs (AMD EPYC, Intel Xeon).", "HSE06 single point, with a search for lower states, in our DFT code (54 atoms): 1,041 s on 8 vCPUs (Intel Xeon).", "DD-RSH-CAM single point, with a search for lower states, in our DFT code (54 atoms): 812 s on 8 vCPUs (Intel Xeon).", "HSE06 single point of a reference in our DFT code, 2 runs (2 to 4 atoms): 28 to 29 s each on 8 vCPUs (AMD EPYC).", "r²SCAN single point, with a search for lower states, in our DFT code, 5 runs (54 atoms): 110 to 272 s each on 8 vCPUs (Intel Xeon).", "r²SCAN single point of a reference in our DFT code, 2 runs (2 to 4 atoms): 5 to 8 s each on 8 vCPUs (AMD EPYC)."]}